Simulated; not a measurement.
{"formula": "GeSiS3", "space_group": "P2_1/c", "property": "doping limits", "method": {"name": "r²SCAN+rVV10 supercells of the charged native defects, at one k-point, corrected for their size, and set against HSE06's band edges", "program": "VASP 6.6.1, with our DFT code for the band edges and the permittivity, and pydefect 0.10.1 for the correction", "known_error": "Where two crystals' limits differed by 0.75 eV or more, the one with the lower value had reached the higher measured carrier density in 26 of 26 p-type pairs, mostly against three oxides, and 36 of 47 n-type ones, and in wide gaps the limits can be too hopeful by 0.7 eV or more."}, "notes": ["A limit is the Fermi level at which the first of these native defects costs nothing, and says nothing of whether a dopant dissolves or is shallow.", "The remaining notes are on the crystal's structure and ground state.", "The gap in r²SCAN+rVV10 is typically 20 to 30% too narrow, by our tests."], "structure": {"cell": {"a": 7.05, "b": 10.491, "c": 6.562, "beta": 107.14}, "sites": [["Ge", "4e", 0.1244, 0.0429, 0.2774], ["Si", "4e", 0.3083, 0.7245, 0.4861], ["S", "4e", 0.0492, 0.664, 0.9], ["S", "4e", 0.2169, 0.5296, 0.4398], ["S", "4e", 0.5084, 0.7355, 0.8039]], "relaxed_in": "r²SCAN+rVV10", "starting_structure": "a calculated one from the Alexandria database"}, "values": {"host_band_gap_eV": 2.9, "p_type_limit_above_valence_band_eV": 0.46, "n_type_limit_below_conduction_band_eV": 1.04, "growth_for_these_limits": "the only one that competing phases leave"}, "ground_state": {"method": "r²SCAN+rVV10", "program": "our DFT code", "energy_above_hull_meV_per_atom": 26, "magnetic_order": "none"}, "notes_on_the_results": {"notes": ["The limits are from vacancies of Ge, Si and S; interstitial Ge, Si and S; the antisites S on Si, S on Ge, Si on Ge, Si on S, Ge on S and Ge on Si. Net charges are in brackets, with any spin. With its electrons paired, each is taken at its usual charges. Unpaired electrons are tried where one of those states has a level for them. A listed state needn't be the defect's stable one anywhere in the gap, and at a high charge may include carriers that the host traps beside it. The supercell has 60 atoms, and its images lie 10.5 Å apart. There, at one mean-value k-point, away from Γ, VASP relaxed 41 defect structures with PBEsol, and then, with r²SCAN+rVV10, each defect's best at each charge that it held. A relaxation stops, often at its first step in the second functional, once it is predicted to gain under 4 meV more in the first or 8 meV in the second, and that gain is counted. One that runs out of steps may have up to 50 meV left. The size correction (after Kumagai and Oba) uses a static permittivity of 5.9 to 14.5 by axis.", "Aligned by the mean electrostatic potential, HSE06's valence-band top lies 0.27 eV below r²SCAN+rVV10's, and its conduction-band bottom 0.30 eV above r²SCAN+rVV10's, whose gap is 2.33 eV with the supercell's settings. The chemical potentials are bounded by the crystal's competing phases, calculated in our DFT code with r²SCAN+rVV10 at 0 K. Any lower form of its own formula is ignored. These energies put the crystal 26 meV per atom above its competing phases of other formulas, which is within the functional's error, so it is taken as level with them, which narrows the chemical potentials' range or fixes them.", "p-type limit: 0.46 eV, counted from the valence-band top into the gap. With the Fermi level there, interstitial Ge (2+) costs nothing. This is with chemical potentials, counted from the elements at 0 K, of 0.00 eV for Ge, −1.06 eV for Si and −0.60 eV for S, in equilibrium with elemental Ge, solid SiS₂ from the Materials Project and solid GeSiS₄ from Alexandria.", "In that growth, with the Fermi level at the valence-band top, the formation energies, in the order in which the donors would pin it, are −0.92 eV for interstitial Ge (2+), −0.03 eV for the S vacancy (2+), 0.72 eV for interstitial Si (4+), 0.66 eV for interstitial Si (3+, spin 1/2), 0.63 eV for Si on Ge (2+), 0.59 eV for interstitial Ge (+, spin 1/2), 1.82 eV for S on Ge (2+), 0.98 eV for Si on Ge (+, spin 1/2), 3.35 eV for S on Si (2+) and 1.84 eV for S on Ge (+, spin 1/2). Where a defect costs more at a greater charge, by these energies it never takes that charge with the Fermi level in the gap. Interstitial Ge (2+) has 4 S at 2.47 to 2.76 Å, and 2 Ge atoms have moved 0.7 Å off their sites.", "n-type limit: 1.04 eV, counted from the conduction-band bottom into the gap. With the Fermi level there, the Ge vacancy (2−) costs nothing. This is in the same growth.", "In that growth, with the Fermi level at the conduction-band bottom, the formation energies, in the order in which the acceptors would pin it, are −2.07 eV for the Ge vacancy (2−), −1.70 eV for interstitial S (2−), −1.66 eV for the Si vacancy (4−), −0.68 eV for Ge on Si (2−), −0.31 eV for Ge on Si (−, spin 1/2), −0.26 eV for the Ge vacancy (−, spin 1/2), −0.69 eV for the S vacancy (3−, spin 1/2), −0.64 eV for the Si vacancy (3−, spin 1/2), −0.38 eV for the S vacancy (2−), −0.31 eV for Ge on S (2−), 0.09 eV for interstitial S (−, spin 1/2), 0.85 eV for Si on S (2−), 0.46 eV for the S vacancy (−, spin 1/2), 0.90 eV for Ge on S (−, spin 1/2) and 2.13 eV for Si on S (−, spin 1/2). Around the Ge vacancy (2−), its 3 nearest S (at first 2.41 to 2.60 Å away) move by under 0.05 Å on average.", "HSE06 often falls short in a gap this wide. DD-RSH-CAM, a hybrid whose exact exchange follows the crystal's screening in r²SCAN, puts the band edges 3.3 eV apart, by our DFT code and without spin–orbit coupling. With its edges in place of HSE06's, the same defects would give a p-type limit of 0.60 eV and an n-type limit of 1.27 eV. In our tests on four oxides and nitrides, published n-type limits lay within about 0.2 eV of DD-RSH-CAM's, and three p-type ones between the two hybrids'.", "Interstitial Ge (4+), interstitial Ge (3+) and S on Si (+) are left out, since each doesn't hold that charge here, and takes electrons from the valence band or from distant atoms. Whether a defect holds a charge was tested only in PBEsol or r²SCAN, so a state that is left out might be held with the Fermi level between r²SCAN's band edge and HSE06's."]}, "run_times": {"this_property": ["Our DFT code, r²SCAN single point, 2 runs (20 atoms): 10 s (24 k-points) and 17 s (90 k-points) on 4 vCPUs (Intel Xeon 6975P-C).", "Our DFT code, r²SCAN single point with band energies, 3 runs (20 atoms, 24 k-points): from 11 s (bands at 17 k-points) to 36 s (bands at 78 k-points) on 4 vCPUs, summing to 65 s.", "Our DFT code, r²SCAN single point with band energies (20 atoms, 48 k-points, bands at 4 k-points): 3 s on one H100 GPU.", "Our DFT code, HSE06 single point with band energies (20 atoms, 24 k-points, bands at 2 k-points): 3.9 min on 16 vCPUs (AMD EPYC).", "Our DFT code, r²SCAN DFPT Γ-point phonons, permittivity and Born charges with their ground state (20 atoms, 32 k-points, further k-points of its own for the field's response): 2.5 min on 4 vCPUs (AMD EPYC 9R45).", "pydefect, finite-size charge corrections, 66 runs: 2 to 3 s each on 4 vCPUs, summing to 2.8 min.", "Our DFT code, r²SCAN DFPT permittivity and Born charges with their ground state (20 atoms, 32 k-points, further k-points of its own for the field's response): 4 s on one H100 GPU.", "Our DFT code, RPA@r²SCAN dielectric matrix at one q-point with its ground state (20 atoms, 2 k-points, 1,935 empty bands, 150 eV screening cutoff): 96 s on 16 vCPUs (AMD EPYC).", "Our DFT code, DD-RSH-CAM single point (20 atoms, 24 k-points): 86 s on 16 vCPUs (AMD EPYC).", "Our DFT code, DD-RSH-CAM's screened stand-in single point with band energies (20 atoms, 24 k-points, bands at 2 k-points): 3.8 min on 16 vCPUs (AMD EPYC).", "Its runs, timed or not, include those on the perfect crystal, and any on an element, but not those behind its hull of competing phases."]}}